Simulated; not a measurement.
{"material": "amorphous Si₅Te₄₉Se₄₆", "nominal_atomic_percent": {"Se": 46.0, "Si": 5.0, "Te": 49.0}, "how_its_cells_were_made": "A learned potential (a NEP) cooled 6 melts of about 100 atoms (starting temperature 1200 K) at 0.7 K/ps, under 0.3 GPa, and another, PET-MAD, annealed them. VASP, in r²SCAN+rVV10 without spin, then relaxed each glass's atoms and volume at 0 K. The melts were cooled under a load, which was chosen to bring six trial glasses near their measured densities. So fast a quench leaves more disorder than a real glass has, and the composition may really crystallise or unmix.", "cell": "Number 2 of 6. One cell's values scatter about the glass's.", "atoms_in_the_cell": {"Se": 46, "Si": 5, "Te": 49}, "structure": {"method": "A learned potential's quench, last relaxed in r²SCAN+rVV10 by our DFT code.", "cubic_cell_side_angstrom": 14.835, "positions_angstrom": {"Se": [[14.53, 10.13, 1.26], [8.02, 0.19, 7.31], [5.64, 9.94, 12.69], [2.72, 0.91, 14.8], [4.87, 7.37, 2.63], [12.84, 4.81, 2.39], [14.52, 6.57, 14.32], [11.3, 1.99, 8.78], [2.56, 12.84, 8.8], [13.8, 14.29, 9.98], [5.45, 14.72, 2.53], [14.24, 4.53, 8.12], [12.16, 12.54, 2.53], [14.6, 10.29, 10.16], [12.68, 13.63, 0.52], [7.11, 3.3, 2.62], [2.43, 6.3, 5.37], [11.3, 3.72, 5.87], [3.96, 4.61, 0.88], [3.85, 3.79, 3.09], [3.12, 10.23, 0.72], [10.41, 6.87, 14.47], [10.48, 0.22, 11.74], [12.48, 7.37, 11.73], [5.24, 11.16, 0.72], [4.2, 7.36, 7.94], [1.69, 10.4, 6.17], [12.53, 7.44, 8.56], [4.72, 3.6, 12.46], [13.18, 2.79, 11.89], [7.85, 4.09, 14.0], [5.1, 11.92, 6.33], [2.16, 14.12, 5.35], [14.59, 10.84, 12.45], [2.36, 10.18, 3.9], [8.72, 6.47, 11.09], [9.0, 9.41, 3.62], [5.85, 5.47, 5.83], [1.7, 6.65, 10.8], [2.74, 7.41, 12.83], [9.21, 6.24, 6.99], [9.22, 9.56, 12.06], [7.89, 13.29, 13.6], [9.61, 8.56, 7.07], [3.74, 10.8, 11.75], [14.16, 1.18, 6.6]], "Si": [[10.32, 7.56, 12.3], [4.26, 5.8, 4.2], [12.31, 1.08, 10.64], [2.89, 12.36, 6.57], [12.91, 2.94, 7.36]], "Te": [[7.29, 9.55, 6.8], [4.61, 11.17, 9.18], [10.63, 12.62, 10.84], [14.76, 1.35, 2.78], [12.4, 9.95, 8.9], [6.91, 0.02, 9.74], [13.68, 6.98, 6.23], [6.42, 3.66, 9.18], [2.09, 8.36, 9.01], [5.42, 12.19, 3.15], [8.79, 0.55, 4.24], [7.42, 12.23, 10.14], [4.75, 9.27, 4.4], [10.82, 7.62, 3.29], [11.15, 2.11, 3.87], [8.62, 10.05, 1.15], [2.9, 14.76, 2.35], [2.21, 3.68, 12.79], [1.16, 11.99, 0.41], [0.24, 14.21, 12.21], [8.6, 14.34, 1.12], [3.59, 13.8, 13.34], [6.9, 2.46, 6.67], [13.62, 12.09, 6.36], [10.08, 4.51, 10.06], [10.97, 0.93, 0.7], [10.69, 3.28, 12.48], [9.3, 3.65, 1.39], [9.23, 12.65, 4.32], [3.2, 1.34, 8.44], [14.41, 12.96, 3.85], [1.31, 1.78, 11.07], [6.11, 0.06, 12.82], [8.04, 7.47, 0.4], [3.72, 4.01, 8.67], [5.76, 2.88, 0.12], [6.2, 8.42, 9.15], [12.81, 9.02, 4.59], [9.48, 12.15, 7.03], [1.47, 6.89, 1.2], [11.69, 13.89, 7.11], [4.38, 1.06, 5.92], [5.22, 7.3, 12.52], [13.35, 8.96, 13.94], [8.22, 5.72, 4.71], [13.86, 3.16, 0.79], [0.52, 2.92, 5.05], [0.3, 5.68, 3.55], [10.63, 11.32, 13.32]]}}, "density": {"method": "The volume that VASP's r²SCAN+rVV10 gave after the learned potential's quench.", "known_error": "It was about 4% under the measured density in 32 chalcogenide glasses and films.", "g_per_cm3": 5.1}, "thermal_conductivity": {"method": "Calculated by the harmonic theory of Allen and Feldman, in r²SCAN+rVV10 without spin, by our plane-wave PAW DFT code. That relaxed the cell's atoms again at its volume, to 0.003 eV/Å, and found its force constants by perturbation theory, at 300 eV and Γ. They were interpolated to 4×4×4 wavevectors. The long-ranged forces of the Born charges are left out in this cell, where the filled and empty levels at that k-point, which may be a defect's, lie within 0.5 eV, and the levels there are smeared by 0.05 eV. A mode's diffusivity sums its couplings to the others by the heat flux, and we gave that sum's delta function a Gaussian's standard deviation of 0.29 meV, which is four spacings of the lower half of the modes. The modes have Bose–Einstein statistics, and the structure is frozen at every temperature. Anharmonicity, the long free paths of sound waves, any electrons' heat and a film's interfaces are left out.", "known_error": "It usually reads low, and it failed its check on changes. For about 35 chalcogenide glasses and films at room temperature, it gave a median of about 0.75 of the measured value, and 0.6 to 1.15 for eight in ten. Most bulk selenides read about 0.7, as did Ge₂Sb₂Te₅, the best-measured film, while one laboratory's films and two Te-rich glasses mostly read high. It followed the changes among bulk Ge–Ga–Se glasses, but among like tellurides it did worse than assuming none. Other temperatures are unchecked, and many such glasses soften or crystallise below 600 K.", "cautions": ["Some of these results are doubtful; see the notes after them."], "at_300_k_w_per_m_k": 0.137, "along_x_y_and_z_at_300_k_w_per_m_k": [0.122, 0.136, 0.153], "by_temperature_w_per_m_k": {"100 K": 0.13, "150 K": 0.134, "200 K": 0.135, "250 K": 0.136, "300 K": 0.137, "400 K": 0.137, "500 K": 0.137, "600 K": 0.137}, "notes_on_the_results": {"cautions": ["In this cell, some interpolated modes away from Γ are imaginary, and are left out."]}}, "run_times": ["r²SCAN+rVV10 relaxation, perturbation theory and Allen–Feldman sums in our DFT code (100 atoms): 3,456 s on 16 vCPUs (AMD EPYC)."]}